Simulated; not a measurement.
{"formula": "SrF2", "space_group": "Fm-3m", "property": "the elastic constants, and the bulk, shear and Young's moduli", "method": {"name": "small strains, starting from the crystal as relaxed in PBEsol", "program": "our DFT code", "run_in": "PBEsol", "as_run": ["Our DFT code strained the relaxed crystal, in PBEsol."], "in_general": "The cell is strained slightly along each independent direction, its atoms are relaxed, and the elastic constants are read from the stresses, in the ground state's own method and magnetic order. The moduli are Hill's means for a dense polycrystal at 0 K. They say how a perfect crystal gives at first, and nothing of when it yields or breaks. Our DFT code, VASP or ABINIT gives the forces and stresses, and our own scripts fit the constants to them. Outside our DFT code they also relax the atoms, and they correct VASP's stress for its cutoff."}, "notes": ["Our DFT code strained the relaxed crystal, in PBEsol."], "values": {"bulk_modulus_in_GPa": 73, "shear_modulus_in_GPa": 35, "Young's_modulus_in_GPa": 90}, "structure": {"cell": {"a": 5.758}, "sites": [["Sr", "4a", 0, 0, 0], ["F", "8c", 0.25, 0.25, 0.25]], "relaxed_in": "PBEsol", "starting_structure": "a measured one from the Crystallography Open Database"}, "notes_on_the_results": {"notes": ["Elastic constants in GPa (atoms relaxed under strains of about 1%): C₁₁ = 126, C₁₂ = 46.5, C₄₄ = 31.6.", "A polycrystal, by Hill's mean: bulk modulus 72.9 GPa, shear modulus 34.6 GPa, Young's modulus 89.7 GPa, Poisson's ratio 0.30."]}, "run_times": {"this_calculation": ["Our DFT code, PBEsol relaxation in a fixed cell for the elastic constants, 2 runs (3 atoms, 7×7×7 k-mesh, 3 steps): 2 s each on 4 vCPUs (Intel Xeon)."]}}